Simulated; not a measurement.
{"formula": "KCuZrSe3", "space_group": "Cmcm", "property": "point defect", "of": {"defect": "Cu on K's site"}, "method": {"name": "HSE06 supercell at one k-point, with the atoms held where r²SCAN left them after a search in PBEsol, and corrected for its size", "program": "VASP 6.6.1, with our DFT code for the band gap and the permittivities, and pydefect 0.10.1 for the correction"}, "notes": ["Charges from +2 to −2 were calculated, in a supercell of 60 atoms whose images lie 10.2 Å apart. There, at one mean-value k-point, away from Γ, VASP relaxed 15 defect structures with PBEsol, and then, with r²SCAN, the best at each charge that the defect held. A relaxation stops, often at its first step in the second functional, once it is predicted to gain under 4 meV more in the first or 8 meV in the second, and that gain is counted. One that runs out of steps may have up to 50 meV left. The size correction (after Kumagai and Oba) uses a static permittivity of 8 to 137 by axis, from our DFT code's perturbation theory with r²SCAN. That functional gives this crystal a direct gap of only 0.51 eV, so the permittivity is a rough one, from a coarse k-mesh that avoids the points of high symmetry.", "VASP then ran HSE06 on one of the defect's structures and on the perfect cell, with the atoms held. Those are the states that were stable in r²SCAN or might become so, with any other spin that lay lowest in PBEsol but that neither of the two could hold, and the hybrid hasn't tested any other charge. The valence-band top is the perfect cell's highest level, moved by r²SCAN's step from its k-point to the true top, and the gap of 1.0 eV is HSE06's by our DFT code.", "Where Cu has a partly filled d or f shell, its levels are less sure, since its structures and spins come from semilocal functionals, and a hybrid too can misplace such a shell.", "The remaining notes are on the crystal's structure and ground state.", "r²SCAN puts Cu's and Ag's filled d levels too high, so such a compound's gap is typically 0.6 to 1.1 eV too narrow, and can close."], "caution": "Some of these results are doubtful; see the notes after them.", "structure": {"cell": {"a": 3.898, "b": 14.682, "c": 10.206}, "sites": [["K", "4c", 0, 0.2519, 0.25], ["Cu", "4c", 0, 0.5328, 0.25], ["Zr", "4a", 0, 0, 0], ["Se", "4c", 0, 0.9328, 0.25], ["Se", "8f", 0, 0.3765, 0.5541]], "relaxed_in": "r²SCAN", "starting_structure": "a calculated one from the Materials Project"}, "values": {"host_band_gap_eV": 1.01, "stable_charges": [0], "transition_levels": []}, "ground_state": {"method": "r²SCAN", "program": "our DFT code", "energy_above_hull_meV_per_atom": 0, "magnetic_order": "none"}, "notes_on_the_results": {"notes": ["The defect is neutral at every Fermi level, with no level found in the gap. No positive state was found to be stable in the gap. No negative state was found to be stable in the gap.", "Counting from the valence-band top, the study from r²SCAN's energies, in the same gap, has no level in the gap.", "At a charge of 0, it has 3 Se at 2.28 to 2.35 Å and 1 Cu at 2.46 Å, where K had 8 Se at 3.29 to 3.60 Å, 2 Cu at 3.76 Å and 2 K at 3.90 Å (of which 2 K are now 4.44 Å away, 2 Cu are now 5.80 Å away and 5 Se are now 4.13 to 5.42 Å away), and lies 2.4 Å off the site.", "At a charge of 0 it has moved so far that it is really an interstitial beside a vacancy. An electron that might trap itself beside it wasn't sought. Only the nearest neighbours are listed, so longer bonds may be left out."], "on_the_method": {"known_error": "This sort of defect wasn't checked systematically, but donors' levels deeper than 0.1 eV were 0.3 eV from measured ones on average, and anion vacancies' 0.5 eV."}}, "run_times": {"this_property": ["Our DFT code, r²SCAN single point (12 atoms, 48 k-points): 15 s on 4 vCPUs (Intel Xeon Platinum 8488C).", "Our DFT code, HSE06 single point with band energies (12 atoms, 81 k-points, bands at 3 k-points): 5.0 min on 16 vCPUs (Intel Xeon).", "Our DFT code, r²SCAN single point with band energies (12 atoms, 81 k-points, bands at 4 k-points): 9 s on 4 vCPUs (AMD EPYC).", "Our DFT code, r²SCAN DFPT permittivity and Born charges with their ground state (12 atoms, 48 k-points): 2.6 min on 16 vCPUs (AMD EPYC).", "Our DFT code, r²SCAN DFPT Γ-point phonons with their ground state (12 atoms, 48 k-points): 41 min on 16 vCPUs (Intel Xeon).", "pydefect, finite-size charge corrections, 12 runs: 2 to 4 s each on 4 vCPUs (AMD EPYC), summing to 33 s.", "Its runs, timed or not, include those on the perfect crystal, and the semilocal search for the defect's structures."]}}